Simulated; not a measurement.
{"formula": "BaIn(AsO4)2", "space_group": "C2/m", "property": "relaxed structure and formation energy", "method": {"name": "r²SCAN", "program": "dft", "known_error": "On oxides and halides in our tests, it missed measured formation enthalpies by 0.07 eV per atom and volumes by 1% on average. Its competing phases and elements may have used any of our builds. Put on one zero, their energies agreed within 0.13 meV per atom in nine of ten, but about one magnetic run in fifty ended in another state."}, "notes": ["A learned potential took the relaxation's first steps, and DFT finished it. No distortion of lower symmetry was looked for, except any that an order of spins or orbitals brings, so the crystal may be unstable against one.", "The hull is built from a list of measured and predicted phases of these elements, in the same method. Most of those were relaxed by a learned potential and then loosely by DFT, which in a few left the potential's cell as it was.", "The states at the Fermi level are averaged over about 0.1 eV.", "A label such as O1 counts that element's sites, in the structure's order.", "The formation energy is relative to bcc Ba, tetragonal In, black As (not its usual form) and O₂ molecules.", "Our list of phases has no other structure of this formula, so none was compared.", "r²SCAN can give a metal moments that are too large, or that the real one lacks, and can choose the wrong order."], "caution": "Some of these results are doubtful; see the notes after them.", "structure": {"cell": {"a": 8.408, "b": 5.548, "c": 8.08, "beta": 94.29}, "sites": [["Ba", "2a", 0, 0, 0], ["In", "2c", 0, 0, 0.5], ["As", "4i", 0.3821, 0, 0.713], ["O", "4i", 0.2571, 0, 0.5347], ["O", "4i", 0.305, 0, 0.8971], ["O", "8j", 0.0055, 0.249, 0.2982]], "relaxed_in": "r²SCAN", "before_relaxation": {"source": "a calculated one from the Alexandria database", "space_group": "C2/m", "cell": {"a": 8.652, "b": 5.641, "c": 8.187, "beta": 93.22}, "sites": [["Ba", "2a", 0, 0, 0], ["In", "2c", 0, 0, 0.5], ["As", "4i", 0.3743, 0, 0.7108], ["O", "4i", 0.2515, 0, 0.5357], ["O", "4i", 0.2996, 0, 0.8993], ["O", "8j", 0.0126, 0.2487, 0.2973]]}}, "values": {"formation_energy_eV_per_atom": -1.736, "energy_above_hull_meV_per_atom": 117, "cohesive_energy_eV_per_atom": 4.48, "band_gap_eV": 0.0, "states_at_fermi_level_per_eV_per_atom": 0.36, "unenhanced_sommerfeld_coefficient_mJ_per_K2_per_mol_of_atoms": 0.86, "density_g_per_cm3": 4.68, "volume_Å3_per_atom": 15.66, "magnetic_order": "ferromagnetic", "kind_of_order_is_decided_in_this_method": false, "net_moment_μB_per_formula_unit": 1.0, "dimensions_of_bonding": 3, "is_polar": false, "nearest_neighbours_Å": {"As–O": 1.67, "In–O": 2.14, "Ba–O": 2.75}, "neighbours": {"Ba": "10 O (2 at 2.75, 4 at 2.77 and 4 at 3.30 Å)", "In": "6 O (4 at 2.14 and 2 at 2.16 Å) [InO₆ octahedron, angles 80 to 100°]", "As": "4 O (1 at 1.67, 2 at 1.69 and 1 at 1.72 Å) [AsO₄ tetrahedron, angles 105 to 120°]", "O1": "1 As at 1.72 Å and 1 In at 2.16 Å (As–O–In 131°)", "O2": "1 As at 1.67 Å and 3 Ba (1 at 2.75 and 2 at 3.30 Å)", "O3": "1 As at 1.69 Å, 1 In at 2.14 Å (As–O–In 128°) and 1 Ba at 2.77 Å"}, "lowest_mixture_of_other_formulas": [{"formula": "Ba3In2(AsO4)4", "space_group": "P2_1/c", "share_of_atoms": 0.521, "formation_energy_eV_per_atom": -2.099, "structure_is_by_analogy": true}, {"formula": "InAsO4", "space_group": "Pbcn", "share_of_atoms": 0.25, "formation_energy_eV_per_atom": -1.599, "structure_is_from": "our own calculations"}, {"formula": "BaAs2O6", "space_group": "P6_3/mcm", "share_of_atoms": 0.188, "formation_energy_eV_per_atom": -1.915, "structure_is_by_analogy": true}, {"formula": "O2", "space_group": "C2/m", "share_of_atoms": 0.042, "formation_energy_eV_per_atom": -0.028, "structure_is_from": "the Materials Project"}], "energy_above_that_mixture_meV_per_atom": 117}, "notes_on_the_results": {"notes": ["Through its 10 O, Ba shares edges with 6 Ba, 2 In and 4 As, and corners with 2 As. Through its 6 O, In shares edges with 2 Ba, and corners with 6 As. Through its 4 O, As shares edges with 2 Ba, and corners with 1 Ba and 3 In.", "The magnetic order is undecided, since the lowest states are too close to rank with confidence.", "Its Fermi level lies about 0.5 eV below a gap of about 3.5 eV, with 1 hole between them for every 12 atoms. The crystal's carriers and moments are those of holes in its anions' p bands. A functional without exact exchange spreads such holes too far, and so can a hybrid on the same symmetric structure. A real crystal would probably trap them, on single anions or in bonds between two, and not be a magnetic metal."]}, "run_times": {"relaxation_and_ground_state": ["The learned potential PET-MAD, first guess at the structure, which DFT may not use (12 atoms): 13 s on 4 vCPUs (AMD EPYC).", "r²SCAN single point, 2 runs (12 atoms): 12 s (144 k-points, light settings) and 15 s (48 k-points, spin-polarised) on 4 vCPUs (AMD EPYC).", "r²SCAN single point, 18 runs (spin-polarised): from 8 s (12 atoms, 144 k-points, light settings) to 51 s (48 atoms, 120 k-points) on 16 vCPUs (AMD EPYC), summing to 6.0 min.", "r²SCAN relaxation, 5 runs: from 15 s (12 atoms, 243 k-points, 6 steps) to 81 s (48 atoms, 60 k-points, spin-polarised, 6 steps) on 16 vCPUs (AMD EPYC), summing to 2.9 min.", "r²SCAN single point with band energies, 3 runs (12 atoms, 480 k-points, spin-polarised): from 22 s (bands at 10 k-points) to 39 s (bands at 320 k-points) on 16 vCPUs (AMD EPYC), summing to 83 s.", "Together these used 2.8 vCPU-hours."]}}